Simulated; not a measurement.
{"material": "amorphous Ti₅₄Bi₄₆ oxide", "nominal_atomic_percent": {"Bi": 16.61, "O": 63.9, "Ti": 19.49}, "how_its_cells_were_made": "The learned potential PET-MAD-S 1.6 cooled 6 melts of about 97 atoms (starting temperature 3300 to 4100 K) at 72 to 89 K/ps, with its pressure corrected to DFT's, to 45% of their starting temperature, and then to 300 K in a few ps. VASP, in r²SCAN+rVV10 without spin, then relaxed each glass's atoms and volume at 0 K. Springs kept the hot anions from pairing. So fast a quench leaves more disorder than a real glass has, and the composition may really crystallise or unmix.", "cell": "Number 4 of 6. One cell's values scatter about the glass's.", "atoms_in_the_cell": {"Bi": 16, "O": 62, "Ti": 19}, "structure": {"method": "A learned potential's quench, last relaxed in r²SCAN+rVV10 by our DFT code.", "cubic_cell_side_angstrom": 10.968, "positions_angstrom": {"Bi": [[7.85, 10.17, 6.06], [6.89, 10.36, 2.38], [4.88, 8.11, 4.76], [3.96, 5.15, 2.74], [9.47, 4.62, 6.93], [0.65, 5.54, 0.52], [0.25, 0.07, 1.24], [1.0, 1.92, 6.33], [4.15, 4.71, 9.96], [3.15, 4.84, 6.57], [0.37, 8.04, 7.03], [1.06, 6.36, 4.29], [9.3, 2.2, 3.9], [8.4, 6.93, 4.21], [6.33, 7.11, 0.72], [8.64, 1.89, 10.87]], "O": [[6.03, 0.23, 7.6], [1.97, 3.57, 5.38], [0.35, 4.1, 7.76], [4.57, 7.19, 7.8], [10.12, 6.04, 5.38], [7.51, 4.88, 0.49], [4.32, 6.16, 0.5], [8.05, 3.76, 8.77], [5.26, 8.69, 1.89], [10.0, 9.68, 2.68], [0.88, 8.47, 4.83], [2.15, 8.6, 8.29], [3.13, 9.86, 3.17], [9.64, 10.95, 10.81], [6.55, 9.45, 4.27], [7.36, 1.29, 3.85], [9.52, 0.27, 5.06], [5.21, 9.27, 9.4], [3.54, 1.3, 10.78], [9.37, 6.19, 8.32], [0.95, 0.3, 4.01], [6.11, 5.86, 2.56], [10.32, 8.76, 9.14], [7.35, 2.7, 6.13], [1.74, 6.42, 6.36], [10.22, 4.23, 10.37], [4.3, 3.43, 0.81], [1.06, 1.98, 0.01], [2.01, 2.2, 8.31], [5.99, 4.91, 7.44], [7.1, 6.42, 9.35], [7.46, 8.43, 7.84], [5.67, 3.51, 3.63], [7.94, 8.11, 2.16], [4.9, 2.45, 6.6], [9.23, 8.66, 5.24], [6.52, 7.11, 5.78], [5.53, 2.85, 9.39], [9.64, 1.58, 1.92], [8.42, 4.16, 3.18], [2.03, 4.15, 10.32], [6.73, 0.64, 10.43], [2.71, 1.71, 2.55], [3.48, 10.94, 8.23], [0.1, 10.39, 7.16], [5.17, 0.53, 1.71], [2.87, 9.01, 0.11], [10.39, 1.75, 8.86], [2.82, 7.15, 2.56], [1.09, 10.58, 9.81], [0.28, 8.67, 0.71], [1.38, 6.77, 9.93], [7.73, 9.02, 10.38], [8.5, 10.76, 8.34], [4.84, 0.75, 4.72], [2.67, 0.77, 5.84], [1.78, 4.15, 1.96], [6.87, 2.52, 1.27], [9.26, 6.88, 10.91], [10.21, 6.84, 2.72], [4.4, 9.46, 6.37], [3.89, 5.79, 4.87]], "Ti": [[8.65, 7.92, 9.27], [0.52, 3.15, 9.34], [6.05, 2.25, 4.85], [6.38, 3.19, 7.79], [10.28, 10.77, 8.75], [3.44, 8.67, 1.8], [1.34, 8.55, 10.14], [8.47, 5.15, 9.95], [6.29, 6.79, 7.61], [2.87, 0.53, 3.9], [4.47, 0.61, 6.65], [2.45, 2.74, 1.04], [6.77, 10.23, 9.18], [10.65, 9.91, 4.36], [2.44, 0.8, 9.46], [9.66, 8.0, 1.49], [6.95, 4.13, 2.24], [3.93, 8.97, 8.11], [5.36, 1.69, 0.39]]}}, "density": {"method": "The volume that VASP's r²SCAN+rVV10 gave after the learned potential's quench.", "known_error": "It was 4% from the measured density (root mean square) in 45 oxide glasses and dense films.", "g_per_cm3": 6.6}, "thermal_conductivity": {"method": "Calculated by the harmonic theory of Allen and Feldman, in r²SCAN+rVV10 without spin, by our plane-wave PAW DFT code. That relaxed the cell's atoms again at its volume, to 0.003 eV/Å, and found its force constants by perturbation theory, at 500 eV and Γ. They were interpolated to 4×4×4 wavevectors, with the long-ranged forces of the Born charges. A mode's diffusivity sums its couplings to the others by the heat flux, and we gave that sum's delta function a Gaussian's standard deviation of 1.1 meV, which is four spacings of the lower half of the modes. The modes have Bose–Einstein statistics, and the structure is frozen at every temperature. Anharmonicity, the long free paths of sound waves, any electrons' heat and a film's interfaces are left out.", "known_error": "It usually reads low, and it failed its check on films. For about 55 bulk oxide glasses at room temperature, it gave a median 0.8 of the measured value, and 0.65 to 1.1 for eight in ten. About a quarter of those were measured as diffusivities, which we multiplied by our own heat capacities. For 19 oxide and nitride films the median was 0.8 too, but that range was 0.5 to 1.6, and it predicted the changes between one laboratory's films no better than assuming none. In–Zn and In–Ga–Zn oxides read 0.45 to 0.75, and no oxide of Hf or Zr could be checked. Other temperatures are nearly unchecked, and the cold values can be much lower still, as Si₃N₄'s was at 100 K.", "at_300_k_w_per_m_k": 0.763, "along_x_y_and_z_at_300_k_w_per_m_k": [0.758, 0.771, 0.76], "by_temperature_w_per_m_k": {"100 K": 0.348, "150 K": 0.507, "200 K": 0.623, "250 K": 0.705, "300 K": 0.763, "400 K": 0.835, "500 K": 0.874, "600 K": 0.897}}, "dielectric_response": {"method": "Perturbation theory in r²SCAN+rVV10 by our DFT code, on a shifted 2×2×2 mesh, with the ions' part from the harmonic modes at Γ. One soft mode can dominate that part in a cell.", "known_error": "These weren't themselves checked against measurements. In 356 oxide cells both constants were a median 2% above those of a method in VASP, whose static constant erred by about 25% against measured oxides. That one was 1.6 to 1.8 times too high for five of nine films with much La or Zr, and only 0.4 to 0.6 of the four highest measured constants, those of Nb₂O₅, SrTa₂O₆, LaLuO₃ and a bismuth borate.", "electronic_dielectric_constant": 5.63, "static_dielectric_constant": 32.2, "mean_born_charges_e": {"Bi": 4.41, "O": -2.75, "Ti": 5.26}}, "run_times": ["r²SCAN+rVV10 relaxation, perturbation theory with a field and Allen–Feldman sums in our DFT code (97 atoms): 547 s on 16 vCPUs (AMD EPYC)."]}